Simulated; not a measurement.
{"formula": "CuGaOS", "space_group": "P2_1/c", "property": "point defect", "of": {"defect": "Dy on Cu's site"}, "method": {"name": "r²SCAN supercell at one k-point, searched from several starting structures in PBEsol, corrected for its size, and set against HSE06's band edges, with the 4f electrons of Dy held in the core, as many as Dy³⁺ has", "program": "VASP 6.6.1, with our DFT code for the band edges and the permittivity, and pydefect 0.10.1 for the correction", "known_error": "This sort of defect wasn't checked systematically, but donors' levels deeper than 0.1 eV were 0.4 eV from measured ones on average, and anion vacancies' 0.6 eV; any level at which the 4f shell of Dy gains or loses an electron is missing, and so is any charge that needs one; formation energies were 0.5 eV off for Schottky and Frenkel pairs, nearly all in halides, and a like calculation of neutral oxygen vacancies was 0.8 eV off."}, "notes": ["Only the nearest neighbours are listed, so longer bonds may be left out.", "The remaining notes are on the crystal's structure and ground state.", "r²SCAN puts Cu's and Ag's filled d levels too high, so such a compound's gap is typically 0.6 to 1.1 eV too narrow, and can close."], "caution": "Some of these results are doubtful; see the notes after them.", "structure": {"cell": {"a": 8.685, "b": 5.255, "c": 5.884, "beta": 86.36}, "sites": [["Cu", "4e", 0.0231, 0.2452, 0.4938], ["Ga", "4e", 0.3911, 0.0846, 0.6725], ["O", "4e", 0.468, 0.1907, 0.3785], ["S", "4e", 0.1461, 0.5139, 0.2384]], "relaxed_in": "r²SCAN", "starting_structure": "a calculated one from the Open Quantum Materials Database"}, "values": {"host_band_gap_eV": 1.34, "stable_charges": [2, 1, 0], "further_charges_may_be_stable": true, "transition_levels": [{"charges": "+2/+1", "above_valence_band_eV": 1.22, "below_conduction_band_eV": 0.12, "kind": "shallow donor"}, {"charges": "+1/0", "above_valence_band_eV": 1.31, "below_conduction_band_eV": 0.03, "kind": "shallow donor"}], "formation_energy_with_fermi_level_at_valence_band_top_eV": {"+2": 2.91, "+1": 4.13, "0": 5.43}, "formation_energy_with_fermi_level_in_mid_gap_eV": 4.25, "growth_for_these_energies": {"favours_the_defect": "most", "chemical_potentials_from_elements_at_0_K_eV": {"Dy": -6.53, "Cu": 0.0}, "in_equilibrium_with": ["the phases into which the crystal would decompose, in its place", "elemental Cu", "solid Cu₃S₂ (structure by analogy)", "solid Ga₂O₃ from the Materials Project", "solid CuGaS₂ from the Materials Project", "solid Dy₃Ga₅O₁₂ from the Materials Project"]}}, "ground_state": {"method": "r²SCAN", "program": "our DFT code", "energy_above_hull_meV_per_atom": 90, "magnetic_order": "none"}, "notes_on_the_results": {"notes": ["Charges from +2 to 0 were calculated, in a supercell of 64 atoms whose images lie 10.5 Å apart. There, at one mean-value k-point, away from Γ, VASP relaxed ten defect structures with PBEsol, and then, with r²SCAN, the best at each charge that the defect held. A relaxation stops, often at its first step in the second functional, once it is predicted to gain under 4 meV more in the first or 8 meV in the second, and that gain is counted. One that runs out of steps may have up to 50 meV left. The size correction (after Kumagai and Oba) uses a static permittivity of 8.4 to 11.0 by axis, from our DFT code's perturbation theory with r²SCAN. That functional gives this crystal a direct gap of only 0.44 eV, so the permittivity is a rough one, from a coarse k-mesh that avoids the points of high symmetry.", "Aligned by the mean electrostatic potential, HSE06's valence-band top lies 0.66 eV below r²SCAN's, and its conduction-band bottom 0.23 eV above r²SCAN's, whose gap is 0.45 eV with the supercell's settings. Unless it is said below, a deep level stays put while those edges move, so its depth changes by that edge's shift.", "The level (+2/+1) is shallow: no deeper state of its electron was found by a search that began in PBEsol, and a hydrogen-like model with a calculated band mass of 0.19 free-electron masses binds it by roughly 0.12 eV. The level (+1/0) is shallow: no deeper state of its electron was found by a search that began in PBEsol, and a hydrogen-like model with a calculated band mass of 0.19 free-electron masses binds it by roughly 0.03 eV.", "At a charge of +2, it has 4 S at 2.58 to 2.62 Å and 3 Cu at 2.93 to 3.09 Å, where Cu had 4 S at 2.28 to 2.44 Å and 3 Cu at 2.61 to 2.94 Å, and lies 0.4 Å off the site, and one Cu atom has moved 1.1 Å away from the defect's site.", "These energies put the crystal 90 meV per atom above its competing phases of other formulas, so it is taken as level with them, which narrows the chemical potentials' range or fixes them.", "The 4f electrons of Dy are held in the core, so any band edge, level or trapping that they would bring is left out. No run was made at a negative charge, since the search stops where PBEsol shows no level of the defect's own for more electrons, so such a state isn't ruled out.", "O₂ is taken as no richer than at 1000 K and 1 bar, and all else is at 0 K. No growth is in equilibrium with so unstable a crystal. Its own atoms' chemical potentials are on average 0.09 eV higher than those that are used, and one element's may be many times that, which would shift the formation energies, but not the levels."]}, "run_times": {"this_property": ["Our DFT code, r²SCAN single point (16 atoms, 36 k-points): 6 s on 4 vCPUs (AMD EPYC 9R45).", "Our DFT code, HSE06 single point (16 atoms, 75 k-points): 1.7 min on 16 vCPUs (Intel Xeon).", "Our DFT code, r²SCAN single point with band energies (16 atoms, 80 k-points, bands at 4 k-points): 20 s on 4 vCPUs (Intel Xeon).", "Our DFT code, r²SCAN DFPT permittivity and Born charges with their ground state (16 atoms, 32 k-points): 90 s on 16 vCPUs (AMD EPYC).", "Our DFT code, r²SCAN DFPT Γ-point phonons with their ground state (16 atoms, 32 k-points): 19 min on 16 vCPUs (Intel Xeon).", "pydefect, finite-size charge corrections, 6 runs: 2 to 4 s each on 4 vCPUs (AMD EPYC), summing to 17 s.", "Its runs, timed or not, include those on the perfect crystal, and any on an element, but not those behind its hull of competing phases."]}}